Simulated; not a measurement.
{"formula": "CsLiCd2Br6", "space_group": "C2/c", "property": "electric field gradients and quadrupole couplings", "method": {"name": "r²SCAN+rVV10", "program": "dft", "known_error": "In our tests on 74 crystals, 83 quadrupole couplings of various elements lay typically 10% from the measured ones, and within 25% four times in five, though small ones can be far off."}, "notes": ["The gradients are for atoms at rest. Vzz is the tensor's principal value of largest size. A coupling is the size of eQVzz/h, for the isotope's tabulated quadrupole moment Q (Stone, IAEA, INDC(NDS)-0833, 2021). A site's number counts its element's sites in the structure's order.", "The remaining notes are on the crystal's structure and ground state.", "The gap of a halide in r²SCAN+rVV10 is typically 25 to 35% too narrow, by our tests."], "caution": "Some of these results are doubtful; see the notes after them.", "structure": {"cell": {"a": 15.291, "b": 12.859, "c": 7.353, "beta": 113.58}, "sites": [["Cs", "4e", 0, 0.1884, 0.25], ["Li", "4e", 0, 0.5787, 0.25], ["Cd", "8f", 0.2403, 0.1053, 0.905], ["Br", "8f", 0.1009, 0.4209, 0.1458], ["Br", "8f", 0.1372, 0.0179, 0.0756], ["Br", "8f", 0.1498, 0.2824, 0.7423]], "relaxed_in": "r²SCAN+rVV10", "starting_structure": "a calculated one from the Alexandria database"}, "values": {"sites": {"Cs": {"Vzz_1e21_V_per_m2": -3.91, "asymmetry": 0.37, "isotope": "133Cs", "quadrupole_coupling_size_MHz": 0.324, "highest_NQR_line_MHz": 0.069}, "Li": {"Vzz_1e21_V_per_m2": -0.088, "asymmetry": 0.16, "isotope": "7Li", "quadrupole_coupling_size_MHz": 0.085, "highest_NQR_line_MHz": 0.043}, "Cd": {"Vzz_1e21_V_per_m2": -6.54, "asymmetry": 0.3}, "Br1": {"Vzz_1e21_V_per_m2": 20.6, "asymmetry": 0.27, "Vzz_axis": "towards a neighbouring Cd", "isotope": "79Br", "quadrupole_coupling_size_MHz": 154, "highest_NQR_line_MHz": 77.7}, "Br2": {"Vzz_1e21_V_per_m2": 18.9, "asymmetry": 0.85, "Vzz_axis": "at 18° to its shortest bond (to Cd)", "isotope": "79Br", "quadrupole_coupling_size_MHz": 141, "highest_NQR_line_MHz": 78.8}, "Br3": {"Vzz_1e21_V_per_m2": -16.4, "asymmetry": 0.76, "Vzz_axis": "at 84° to its shortest bond (to Cd)", "isotope": "79Br", "quadrupole_coupling_size_MHz": 122, "highest_NQR_line_MHz": 66.7}}}, "ground_state": {"method": "r²SCAN+rVV10", "program": "dft", "energy_above_hull_meV_per_atom": 59, "magnetic_order": "none"}, "notes_on_the_results": {"notes": ["By Löwdin's projections, Br1's p orbital along the axis of Vzz holds 1.79 electrons, and the two across it 1.92 each on average; Br2's p orbital along the axis of Vzz holds 1.79 electrons, and the two across it 1.89 each on average; Br3's p orbital along the axis of Vzz holds 1.95 electrons, and the two across it 1.84 each on average. These counts move charge from anions to cations, so they compare only between sites with like neighbours, and to about 0.03 electron. In our tests an imbalance of under 0.2 electron followed the gradient poorly.", "Where the asymmetry is near 1, Vzz's sign and axis say little.", "The remaining notes are on the crystal's structure and ground state.", "The crystal's relaxation moved far from the starting structure."]}, "run_times": {"this_property": ["r²SCAN+rVV10 single point with electric field gradients (20 atoms, 75 k-points): 16 s on 16 vCPUs (Intel Xeon).", "r²SCAN+rVV10 single point (20 atoms, 75 k-points): 38 s on 16 vCPUs (Intel Xeon).", "Together these used 14 vCPU-minutes."]}}